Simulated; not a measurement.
{"material": "ScPd on Si(111)", "family": "metallic compounds on silicon and germanium", "design": {"semiconductor": "Si", "face": "(111)", "contact": "ScPd"}, "name": "ScPd on Si(111)", "semiconductor": "Si", "semiconductor_face": "(111)", "contact": "ScPd", "contact_structure": "relaxed from COD 1523179", "contact_space_group": "Pm-3m", "spin": "none, so any magnetic order is left out", "terminating_element": null, "segregated_element": null, "method": "Periodic cells of alternating semiconductor and contact, each with two interfaces and its own orientation of the contact, which takes the strain. The learned potential PET-MAD chose each cell's endings and arrangement. Our DFT code then relaxed all but the semiconductor's middle in r²SCAN (PAW, 480 eV). A barrier joins r²SCAN's Fermi level to the bulk's HSE06 band edges through the electrostatic potential in that middle, with spin–orbit coupling in the valence edge. It and the interface energy are means of the cell's two interfaces. The interface energy is against the bulk semiconductor and the strained contact, whose strain energy is the learned potential's, at the chemical potentials given, which are in the middle of any range that is left free, and against the pure element for any added atoms. That with no reservoir has each cell at the potentials that favour it least, of those that the two crystals allow. A relaxation has settled once its forces are under 0.12 eV/Å and the next step promises under 0.03 eV, or once they are under 0.35 eV/Å and two steps have gained under 0.03 eV.", "check_against_measurements": {"summary": "This method failed its comparison with measurements on such contacts. Against published barriers of 12 compound contacts on Si and Ge, half of them sputtered nitrides and most with one reading, it was 0.30 eV off (root mean square). The difference between two contacts was 0.36 eV off, which is worse than the 0.26 eV of predicting none, and had the right sign in only 7 of 18 pairs that differ by 0.2 eV or more. Three of the nitrides, including the worst miss, had an amorphous layer at the interface, which the calculation lacks, but it fails without them too. SiGe and interface energies are unchecked. So these values are this method's, and aren't known to be a real contact's.", "properties": {}}, "notes": ["every interface is clean and at 0 K; the search lets the outer 3 to 4 Å of each crystal mix, which for a reactive metal can take up most or all of the contact, as that may be only 11 Å thick", "the search is short and can miss the lowest arrangement, and the barriers have no image lowering or band bending", "the k-mesh is shifted to leave out the zone's centre, so states at a band's very edge aren't sampled; a negative barrier means that the Fermi level lies in the band, and its size is rough", "VASP supplied the band edges' small steps from the k-mesh to the true extrema, and the spin–orbit shift"], "caution": "Some of these results are doubtful; see the notes after them.", "electron_barrier_eV": 0.25, "hole_barrier_eV": 0.87, "hse06_band_gap_eV": 1.12, "interface_energy_J_per_m2": 0.07, "interface_energy_with_no_reservoir_J_per_m2": 0.37, "values_are": "means over the cells", "cells_without_a_result": 0, "barrier_standard_error_eV": 0.07, "barrier_standard_error_is": "from these cells' scatter", "chemical_potentials_against_the_elements_eV": {"Si": 0.0, "Sc": -0.93, "Pd": -0.93}, "cells": [{"contact_face": "(210)", "contact_strains_percent": [4.5, 1.2], "area_angstrom2": 51.3, "formula": "Pd18Sc20Si55", "electron_barrier_eV": 0.2, "hole_barrier_eV": 0.92, "interface_energy_J_per_m2": -0.02, "rough_electron_barriers_at_the_semiconductors_upper_and_lower_faces_from_the_field_in_its_middle_eV": [-0.04, 0.43], "depth_of_the_deepest_atom_whose_bonding_differs_from_the_bulks_angstrom": 4.0, "k_mesh": [4, 4, 1], "largest_force_eV_per_angstrom": 0.106, "relaxation_settled": true, "thickest_mixed_layer_angstrom": 2.4, "contact_atoms": 38, "contact_atoms_over_3.6_angstrom_from_the_semiconductors": 13, "structure_from_the_learned_potential": {"lattice_angstrom": [[0.0, 6.662, 0.0], [-7.693, 0.0, 0.0], [1.482, -2.828, 34.509]], "species": ["Pd", "Pd", "Sc", "Sc", "Si", "Pd", "Si", "Si", "Pd", "Si", "Sc", "Pd", "Pd", "Sc", "Si", "Si", "Si", "Si", "Si", "Si", "Si", "Si", "Si", "Si", "Si", "Si", "Si", "Si", "Si", "Si", "Si", "Si", "Si", "Si", "Si", "Si", "Si", "Si", "Si", "Si", "Si", "Si", "Si", "Si", "Si", "Si", "Si", "Si", "Si", "Si", "Si", "Si", "Si", "Si", "Si", "Si", "Si", "Si", "Si", "Si", "Si", "Si", "Sc", "Sc", "Sc", "Sc", "Si", "Si", "Si", "Pd", "Pd", "Sc", "Sc", "Pd", "Pd", "Sc", "Sc", "Pd", "Pd", "Sc", "Sc", "Pd", "Pd", "Sc", "Sc", "Pd", "Pd", "Sc", "Sc", "Pd", "Pd", "Sc", "Sc"], "cartesian_positions_angstrom": [[-4.03, 2.823, -13.918], [-4.022, 6.414, -13.899], [-6.139, 1.369, -12.957], [-5.26, 4.67, -12.239], [-7.863, 5.972, -12.433], [-7.911, 3.355, -12.405], [-2.676, 3.218, -11.872], [-2.565, 5.992, -11.9], [-3.934, 1.229, -11.1], [-6.139, 2.561, -10.507], [-1.188, 1.303, -10.38], [-6.417, 0.058, -10.465], [-3.238, 4.716, -9.999], [-0.36, 4.517, -10.062], [-3.909, 0.118, -8.608], [-1.998, 3.291, -8.259], [-7.649, 6.625, -8.237], [-5.88, 3.293, -8.254], [-1.974, 1.054, -7.498], [-3.951, 4.504, -7.543], [-5.759, 1.08, -7.445], [-0.093, 4.407, -7.381], [-5.77, 1.11, -5.104], [0.0, 4.442, -5.104], [-1.923, 1.11, -5.104], [-3.846, 4.442, -5.104], [-3.846, 2.221, -4.318], [-5.77, 5.552, -4.318], [0.0, 2.221, -4.318], [-1.923, 5.552, -4.318], [-3.846, 2.221, -1.963], [-5.77, 5.552, -1.963], [0.0, 2.221, -1.963], [-1.923, 5.552, -1.963], [-1.923, 3.331, -1.178], [-3.846, 6.662, -1.178], [-5.77, 3.331, -1.178], [0.0, 6.662, -1.178], [-1.923, 3.331, 1.178], [-3.846, 6.662, 1.178], [-5.77, 3.331, 1.178], [0.0, 6.662, 1.178], [0.0, 4.442, 1.963], [-1.923, 1.11, 1.963], [-3.846, 4.442, 1.963], [-5.77, 1.11, 1.963], [0.0, 4.442, 4.318], [-1.923, 1.11, 4.318], [-3.846, 4.442, 4.318], [-5.77, 1.11, 4.318], [-5.77, 5.552, 5.104], [0.0, 2.221, 5.104], [-1.923, 5.552, 5.104], [-3.846, 2.221, 5.104], [-5.799, 5.527, 7.434], [0.003, 2.22, 7.447], [-3.837, 2.231, 7.463], [-1.945, 5.573, 7.46], [-5.756, 3.318, 8.321], [-3.913, 0.008, 8.304], [-7.692, 6.643, 8.328], [-1.912, 3.354, 8.431], [-7.367, 2.014, 10.169], [-5.696, 5.445, 10.298], [-2.043, 6.046, 10.239], [-4.144, 2.048, 10.318], [-1.784, 3.449, 10.899], [-3.734, 4.243, 11.999], [-3.863, 0.016, 12.165], [-6.342, 0.454, 12.232], [-6.06, 3.3, 12.335], [-0.457, 5.018, 12.892], [-0.948, 1.714, 12.976], [-2.657, 3.551, 14.101], [-2.547, 6.603, 14.168], [-5.095, 5.149, 14.337], [-4.902, 1.757, 14.253], [-7.309, 3.338, 15.07], [-7.34, 6.797, 15.108], [-1.858, 1.718, 16.096], [-1.649, 5.014, 16.038], [-4.292, 3.386, 16.528], [-4.292, 6.785, 16.539], [-6.447, 1.739, 17.266], [-6.41, 5.054, 17.428], [-0.883, 3.483, 18.169], [-0.895, 6.648, 18.14], [-3.434, 1.776, 18.788], [-3.393, 5.084, 18.553], [-5.601, 3.348, 19.638], [-5.556, 6.802, 19.398], [-0.32, 1.726, 20.209], [-0.197, 5.1, 20.588]]}, "structure_relaxed_in_r2scan": {"lattice_angstrom": [[0.0, 6.662, 0.0], [-7.693, 0.0, 0.0], [1.495, -2.837, 34.574]], "species": ["Pd", "Pd", "Sc", "Sc", "Si", "Pd", "Si", "Si", "Pd", "Si", "Sc", "Pd", "Pd", "Sc", "Si", "Si", "Si", "Si", "Si", "Si", "Si", "Si", "Si", "Si", "Si", "Si", "Si", "Si", "Si", "Si", "Si", "Si", "Si", "Si", "Si", "Si", "Si", "Si", "Si", "Si", "Si", "Si", "Si", "Si", "Si", "Si", "Si", "Si", "Si", "Si", "Si", "Si", "Si", "Si", "Si", "Si", "Si", "Si", "Si", "Si", "Si", "Si", "Sc", "Sc", "Sc", "Sc", "Si", "Si", "Si", "Pd", "Pd", "Sc", "Sc", "Pd", "Pd", "Sc", "Sc", "Pd", "Pd", "Sc", "Sc", "Pd", "Pd", "Sc", "Sc", "Pd", "Pd", "Sc", "Sc", "Pd", "Pd", "Sc", "Sc"], "cartesian_positions_angstrom": [[-4.035, 2.847, -13.965], [-4.005, 6.402, -13.874], [-6.13, 1.37, -12.978], [-5.297, 4.665, -12.254], [-7.906, 6.016, -12.401], [-7.912, 3.362, -12.447], [-2.676, 3.187, -11.95], [-2.611, 5.996, -11.798], [-3.913, 1.266, -11.063], [-6.177, 2.588, -10.518], [-1.156, 1.382, -10.393], [-6.405, 0.068, -10.468], [-3.365, 4.474, -10.039], [-0.412, 4.556, -10.085], [-3.909, 0.082, -8.613], [-1.978, 3.282, -8.23], [-7.637, 6.649, -8.243], [-5.866, 3.323, -8.268], [-1.975, 1.036, -7.497], [-3.934, 4.523, -7.523], [-5.737, 1.101, -7.448], [-0.084, 4.434, -7.382], [-5.77, 1.11, -5.104], [0.0, 4.442, -5.104], [-1.923, 1.11, -5.104], [-3.846, 4.442, -5.104], [-3.846, 2.221, -4.318], [-5.77, 5.552, -4.318], [0.0, 2.221, -4.318], [-1.923, 5.552, -4.318], [-3.846, 2.221, -1.963], [-5.77, 5.552, -1.963], [0.0, 2.221, -1.963], [-1.923, 5.552, -1.963], [-1.923, 3.331, -1.178], [-3.846, 6.662, -1.178], [-5.77, 3.331, -1.178], [0.0, 6.662, -1.178], [-1.923, 3.331, 1.178], [-3.846, 6.662, 1.178], [-5.77, 3.331, 1.178], [0.0, 6.662, 1.178], [0.0, 4.442, 1.963], [-1.923, 1.11, 1.963], [-3.846, 4.442, 1.963], [-5.77, 1.11, 1.963], [0.0, 4.442, 4.318], [-1.923, 1.11, 4.318], [-3.846, 4.442, 4.318], [-5.77, 1.11, 4.318], [-5.77, 5.552, 5.104], [0.0, 2.221, 5.104], [-1.923, 5.552, 5.104], [-3.846, 2.221, 5.104], [-5.806, 5.536, 7.428], [-0.004, 2.228, 7.432], [-3.836, 2.238, 7.455], [-1.955, 5.554, 7.448], [-5.761, 3.302, 8.322], [-3.925, 0.026, 8.32], [-7.702, 6.652, 8.316], [-1.911, 3.348, 8.439], [-7.391, 2.0, 10.194], [-5.692, 5.49, 10.326], [-2.047, 6.052, 10.231], [-4.141, 2.067, 10.341], [-1.781, 3.463, 10.928], [-3.733, 4.272, 11.999], [-3.905, 0.025, 12.176], [-6.368, 0.476, 12.257], [-6.014, 3.299, 12.385], [-0.464, 5.031, 12.898], [-0.93, 1.741, 12.992], [-2.641, 3.569, 14.103], [-2.535, 6.611, 14.15], [-5.107, 5.153, 14.35], [-4.925, 1.758, 14.265], [-7.309, 3.372, 15.125], [-7.363, 6.783, 15.099], [-1.861, 1.713, 16.101], [-1.695, 5.03, 16.07], [-4.3, 3.389, 16.517], [-4.312, 6.783, 16.569], [-6.443, 1.736, 17.314], [-6.415, 5.053, 17.462], [-0.91, 3.491, 18.2], [-0.86, 6.631, 18.178], [-3.414, 1.773, 18.792], [-3.406, 5.067, 18.605], [-5.524, 3.271, 19.751], [-5.522, 6.817, 19.439], [-0.283, 1.74, 20.265], [-0.195, 5.109, 20.648]]}}, {"contact_face": "(110)", "contact_strains_percent": [1.2, -3.6], "area_angstrom2": 89.7, "formula": "Pd34Sc36Si114", "electron_barrier_eV": 0.34, "hole_barrier_eV": 0.78, "interface_energy_J_per_m2": 0.07, "k_mesh": [4, 2, 1], "largest_force_eV_per_angstrom": 0.072, "relaxation_settled": true, "thickest_mixed_layer_angstrom": 0.6, "contact_atoms": 70, "contact_atoms_over_3.6_angstrom_from_the_semiconductors": 40, "structure_from_the_learned_potential": {"lattice_angstrom": [[0.0, 6.662, 0.0], [-13.463, -3.331, 0.0], [-0.349, -0.88, 39.185]], "species": ["Sc", "Sc", "Sc", "Sc", "Sc", "Sc", "Pd", "Pd", "Pd", "Pd", "Pd", "Pd", "Si", "Pd", "Pd", "Pd", "Pd", "Pd", "Sc", "Sc", "Sc", "Sc", "Sc", "Sc", "Si", "Si", "Si", "Si", "Si", "Si", "Si", "Si", "Si", "Si", "Si", "Si", "Si", "Si", "Si", "Si", "Si", "Si", "Si", "Si", "Si", "Si", "Si", "Si", "Si", "Si", "Si", "Si", "Si", "Si", "Si", "Si", "Si", "Si", "Si", "Si", "Si", "Si", "Si", "Si", "Si", "Si", "Si", "Si", "Si", "Si", "Si", "Si", "Si", "Si", "Si", "Si", "Si", "Si", "Si", "Si", "Si", "Si", "Si", "Si", "Si", "Si", "Si", "Si", "Si", "Si", "Si", "Si", "Si", "Si", "Si", "Si", "Si", "Si", "Si", "Si", "Si", "Si", "Si", "Si", "Si", "Si", "Si", "Si", "Si", "Si", "Si", "Si", "Si", "Si", "Si", "Si", "Si", "Si", "Si", "Si", "Si", "Si", "Si", "Si", "Si", "Si", "Si", "Si", "Si", "Si", "Si", "Si", "Si", "Si", "Si", "Si", "Sc", "Sc", "Sc", "Sc", "Sc", "Sc", "Pd", "Pd", "Pd", "Pd", "Pd", "Si", "Pd", "Pd", "Pd", "Pd", "Pd", "Pd", "Sc", "Sc", "Sc", "Sc", "Sc", "Sc", "Sc", "Sc", "Sc", "Sc", "Sc", "Sc", "Pd", "Pd", "Pd", "Pd", "Pd", "Pd", "Sc", "Sc", "Sc", "Sc", "Sc", "Sc", "Pd", "Pd", "Pd", "Pd", "Pd", "Pd"], "cartesian_positions_angstrom": [[-11.535, 3.809, -16.309], [-2.516, 3.75, -16.072], [-7.075, 0.421, -16.06], [-2.524, 0.511, -16.044], [-7.078, 3.838, -16.037], [-11.539, 0.503, -16.062], [-9.302, 2.147, -15.973], [-0.31, 5.475, -16.007], [-4.868, 2.121, -15.949], [-4.738, 5.454, -15.95], [-0.244, 2.144, -15.71], [-9.355, -1.186, -15.698], [-11.531, -1.399, -14.074], [-7.083, 2.042, -13.934], [-2.521, 5.372, -13.943], [-11.542, 2.436, -13.972], [-2.577, 2.227, -13.852], [-7.025, -1.107, -13.843], [-4.685, 0.416, -13.522], [-4.913, 3.748, -13.527], [-0.372, 0.473, -13.455], [-9.239, 3.802, -13.448], [-0.082, 3.804, -13.402], [-9.523, 0.474, -13.392], [-7.607, 2.143, -11.547], [-1.989, 5.472, -11.552], [-11.53, 2.206, -11.555], [-3.714, 2.168, -11.493], [-5.876, -1.165, -11.489], [-13.45, -1.184, -11.281], [-9.606, -1.185, -11.275], [-3.882, -0.06, -10.635], [-5.709, 3.27, -10.634], [-0.024, 6.56, -10.603], [-9.571, 3.228, -10.6], [-11.529, -0.006, -10.606], [-1.889, 3.31, -10.549], [-7.704, -0.022, -10.549], [-3.857, 0.01, -8.269], [-5.746, 3.34, -8.268], [-0.005, 6.652, -8.248], [-9.599, 3.322, -8.246], [-11.532, 0.027, -8.251], [-1.92, 3.351, -8.212], [-7.684, 0.022, -8.211], [-11.534, -2.209, -7.487], [-7.676, 4.449, -7.474], [-1.928, 1.116, -7.474], [-5.759, 1.129, -7.46], [-3.844, 4.46, -7.46], [-13.454, 1.112, -7.447], [-9.612, 1.113, -7.447], [-7.693, 4.442, -5.104], [-3.846, 4.442, -5.104], [-5.77, 1.11, -5.104], [0.0, 4.442, -5.104], [-1.923, 1.11, -5.104], [-9.616, 1.11, -5.104], [-11.539, -2.221, -5.104], [-5.77, -1.11, -4.318], [-1.923, 5.552, -4.318], [-3.846, 2.221, -4.318], [-11.539, 2.221, -4.318], [0.0, 2.221, -4.318], [-7.693, 2.221, -4.318], [-9.616, -1.11, -4.318], [-5.77, -1.11, -1.963], [-1.923, 5.552, -1.963], [-3.846, 2.221, -1.963], [-11.539, 2.221, -1.963], [0.0, 2.221, -1.963], [-7.693, 2.221, -1.963], [-9.616, -1.11, -1.963], [-3.846, 0.0, -1.178], [0.0, 6.662, -1.178], [-1.923, 3.331, -1.178], [-9.616, 3.331, -1.178], [-11.539, 0.0, -1.178], [-5.77, 3.331, -1.178], [-7.693, 0.0, -1.178], [-3.846, 0.0, 1.178], [0.0, 6.662, 1.178], [-1.923, 3.331, 1.178], [-9.616, 3.331, 1.178], [-11.539, 0.0, 1.178], [-5.77, 3.331, 1.178], [-7.693, 0.0, 1.178], [-1.923, 1.11, 1.963], [-11.539, -2.221, 1.963], [0.0, 4.442, 1.963], [-7.693, 4.442, 1.963], [-9.616, 1.11, 1.963], [-3.846, 4.442, 1.963], [-5.77, 1.11, 1.963], [-1.923, 1.11, 4.318], [-11.539, -2.221, 4.318], [0.0, 4.442, 4.318], [-7.693, 4.442, 4.318], [-9.616, 1.11, 4.318], [-3.846, 4.442, 4.318], [-5.77, 1.11, 4.318], [0.0, 2.221, 5.104], [-9.616, -1.11, 5.104], [-11.539, 2.221, 5.104], [-5.77, -1.11, 5.104], [-7.693, 2.221, 5.104], [-1.923, 5.552, 5.104], [-3.846, 2.221, 5.104], [-7.697, 2.215, 7.443], [-11.549, 2.215, 7.442], [-3.85, 2.206, 7.461], [-1.932, 5.538, 7.461], [-9.622, -1.123, 7.476], [-5.766, -1.119, 7.479], [-0.017, 2.213, 7.479], [-9.623, 3.302, 8.214], [-5.776, 3.309, 8.227], [-13.469, 3.31, 8.226], [-7.694, 0.006, 8.247], [-11.55, 0.007, 8.245], [-3.834, -0.005, 8.268], [-1.949, 3.327, 8.268], [-9.63, 3.329, 10.543], [-5.807, 3.345, 10.572], [-13.454, -3.314, 10.571], [-11.572, 0.088, 10.6], [-7.685, 0.084, 10.603], [-3.808, 0.072, 10.634], [-1.991, 3.405, 10.634], [-7.736, 4.495, 11.28], [-11.526, -2.162, 11.274], [-3.987, 4.517, 11.492], [-1.816, 1.186, 11.49], [-9.628, 1.161, 11.553], [-5.721, 1.15, 11.555], [-0.077, 4.482, 11.55], [-11.639, -0.395, 13.429], [-7.625, -0.395, 13.431], [-11.956, 2.929, 13.428], [-7.306, 2.93, 13.444], [-2.898, 2.904, 13.528], [-2.912, -0.426, 13.533], [-0.682, 1.283, 13.859], [-5.129, 4.621, 13.87], [-9.633, 1.578, 13.955], [-5.182, 1.167, 13.945], [-0.635, 4.502, 13.932], [-9.635, -2.262, 14.061], [-11.808, -2.09, 15.719], [-7.465, 4.569, 15.729], [-2.841, 4.566, 15.953], [-2.969, 1.232, 15.962], [-7.399, 1.276, 16.006], [-11.869, 1.273, 15.969], [-9.623, -0.378, 16.07], [-5.156, 2.943, 16.049], [-0.643, 6.27, 16.041], [-5.208, -0.476, 16.076], [-0.613, 2.86, 16.056], [-9.634, 2.927, 16.29], [-2.901, 2.914, 18.38], [-7.349, 2.924, 18.412], [-11.908, 2.919, 18.399], [-2.92, -0.429, 18.359], [-7.38, -0.426, 18.396], [-11.881, -0.434, 18.329], [-0.708, 1.238, 18.472], [-5.165, 1.256, 18.418], [-9.626, 1.192, 18.527], [-0.661, 4.58, 18.419], [-5.111, 4.564, 18.518], [-9.615, -2.029, 18.578], [-5.138, 2.9, 20.827], [-9.607, 2.917, 20.779], [-0.702, 6.246, 20.763], [-5.147, -0.42, 20.813], [-9.634, -0.44, 20.855], [-0.674, 2.895, 20.8], [-2.946, 1.228, 20.672], [-7.398, 1.254, 20.77], [-11.895, 1.182, 20.655], [-2.892, 4.589, 20.778], [-7.352, 4.566, 20.708], [-11.906, -2.03, 20.592]]}, "structure_relaxed_in_r2scan": {"lattice_angstrom": [[0.0, 6.662, 0.0], [-13.463, -3.331, 0.0], [-0.349, -0.864, 39.339]], "species": ["Sc", "Sc", "Sc", "Sc", "Sc", "Sc", "Pd", "Pd", "Pd", "Pd", "Pd", "Pd", "Si", "Pd", "Pd", "Pd", "Pd", "Pd", "Sc", "Sc", "Sc", "Sc", "Sc", "Sc", "Si", "Si", "Si", "Si", "Si", "Si", "Si", "Si", "Si", "Si", "Si", "Si", "Si", "Si", "Si", "Si", "Si", "Si", "Si", "Si", "Si", "Si", "Si", "Si", "Si", "Si", "Si", "Si", "Si", "Si", "Si", "Si", "Si", "Si", "Si", "Si", "Si", "Si", "Si", "Si", "Si", "Si", "Si", "Si", "Si", "Si", "Si", "Si", "Si", "Si", "Si", "Si", "Si", "Si", "Si", "Si", "Si", "Si", "Si", "Si", "Si", "Si", "Si", "Si", "Si", "Si", "Si", "Si", "Si", "Si", "Si", "Si", "Si", "Si", "Si", "Si", "Si", "Si", "Si", "Si", "Si", "Si", "Si", "Si", "Si", "Si", "Si", "Si", "Si", "Si", "Si", "Si", "Si", "Si", "Si", "Si", "Si", "Si", "Si", "Si", "Si", "Si", "Si", "Si", "Si", "Si", "Si", "Si", "Si", "Si", "Si", "Si", "Sc", "Sc", "Sc", "Sc", "Sc", "Sc", "Pd", "Pd", "Pd", "Pd", "Pd", "Si", "Pd", "Pd", "Pd", "Pd", "Pd", "Pd", "Sc", "Sc", "Sc", "Sc", "Sc", "Sc", "Sc", "Sc", "Sc", "Sc", "Sc", "Sc", "Pd", "Pd", "Pd", "Pd", "Pd", "Pd", "Sc", "Sc", "Sc", "Sc", "Sc", "Sc", "Pd", "Pd", "Pd", "Pd", "Pd", "Pd"], "cartesian_positions_angstrom": [[-11.538, 3.838, -16.336], [-2.515, 3.728, -16.139], [-7.09, 0.398, -16.118], [-2.516, 0.493, -16.134], [-7.09, 3.812, -16.115], [-11.537, 0.477, -16.152], [-9.314, 2.145, -16.0], [-0.302, 5.474, -16.034], [-4.892, 2.093, -15.924], [-4.726, 5.426, -15.924], [-0.248, 2.113, -15.687], [-9.348, -1.217, -15.683], [-11.532, -1.367, -14.059], [-7.13, 2.025, -13.915], [-2.48, 5.356, -13.93], [-11.545, 2.397, -14.002], [-2.601, 2.217, -13.852], [-7.002, -1.125, -13.836], [-4.668, 0.399, -13.557], [-4.934, 3.729, -13.557], [-0.338, 0.467, -13.456], [-9.277, 3.795, -13.448], [-0.072, 3.779, -13.454], [-9.542, 0.45, -13.446], [-7.61, 2.151, -11.529], [-1.989, 5.481, -11.538], [-11.533, 2.218, -11.58], [-3.728, 2.168, -11.475], [-5.874, -1.162, -11.473], [-13.441, -1.171, -11.292], [-9.617, -1.172, -11.289], [-3.887, -0.07, -10.624], [-5.712, 3.262, -10.62], [-0.014, 6.562, -10.592], [-9.587, 3.23, -10.588], [-11.53, 0.008, -10.598], [-1.893, 3.305, -10.55], [-7.707, -0.026, -10.546], [-3.86, 0.014, -8.26], [-5.746, 3.346, -8.257], [-0.005, 6.663, -8.238], [-9.603, 3.332, -8.235], [-11.534, 0.035, -8.245], [-1.922, 3.36, -8.212], [-7.685, 0.03, -8.208], [-11.536, -2.203, -7.482], [-7.676, 4.452, -7.47], [-1.932, 1.121, -7.471], [-5.762, 1.13, -7.453], [-3.844, 4.462, -7.453], [-13.457, 1.118, -7.444], [-9.613, 1.118, -7.442], [-7.693, 4.442, -5.104], [-3.846, 4.442, -5.104], [-5.77, 1.11, -5.104], [0.0, 4.442, -5.104], [-1.923, 1.11, -5.104], [-9.616, 1.11, -5.104], [-11.539, -2.221, -5.104], [-5.77, -1.11, -4.318], [-1.923, 5.552, -4.318], [-3.846, 2.221, -4.318], [-11.539, 2.221, -4.318], [0.0, 2.221, -4.318], [-7.693, 2.221, -4.318], [-9.616, -1.11, -4.318], [-5.77, -1.11, -1.963], [-1.923, 5.552, -1.963], [-3.846, 2.221, -1.963], [-11.539, 2.221, -1.963], [0.0, 2.221, -1.963], [-7.693, 2.221, -1.963], [-9.616, -1.11, -1.963], [-3.846, 0.0, -1.178], [0.0, 6.662, -1.178], [-1.923, 3.331, -1.178], [-9.616, 3.331, -1.178], [-11.539, 0.0, -1.178], [-5.77, 3.331, -1.178], [-7.693, 0.0, -1.178], [-3.846, 0.0, 1.178], [0.0, 6.662, 1.178], [-1.923, 3.331, 1.178], [-9.616, 3.331, 1.178], [-11.539, 0.0, 1.178], [-5.77, 3.331, 1.178], [-7.693, 0.0, 1.178], [-1.923, 1.11, 1.963], [-11.539, -2.221, 1.963], [0.0, 4.442, 1.963], [-7.693, 4.442, 1.963], [-9.616, 1.11, 1.963], [-3.846, 4.442, 1.963], [-5.77, 1.11, 1.963], [-1.923, 1.11, 4.318], [-11.539, -2.221, 4.318], [0.0, 4.442, 4.318], [-7.693, 4.442, 4.318], [-9.616, 1.11, 4.318], [-3.846, 4.442, 4.318], [-5.77, 1.11, 4.318], [0.0, 2.221, 5.104], [-9.616, -1.11, 5.104], [-11.539, 2.221, 5.104], [-5.77, -1.11, 5.104], [-7.693, 2.221, 5.104], [-1.923, 5.552, 5.104], [-3.846, 2.221, 5.104], [-7.695, 2.213, 7.436], [-11.546, 2.214, 7.435], [-3.852, 2.204, 7.455], [-1.929, 5.536, 7.456], [-9.62, -1.12, 7.467], [-5.762, -1.121, 7.475], [-0.018, 2.211, 7.474], [-9.621, 3.303, 8.199], [-5.776, 3.302, 8.222], [-13.466, 3.304, 8.219], [-7.692, 0.0, 8.231], [-11.548, 0.001, 8.227], [-3.832, -0.011, 8.261], [-1.949, 3.32, 8.257], [-9.625, 3.321, 10.526], [-5.812, 3.347, 10.567], [-13.438, -3.312, 10.562], [-11.555, 0.093, 10.575], [-7.694, 0.092, 10.58], [-3.805, 0.076, 10.625], [-1.984, 3.407, 10.619], [-7.744, 4.498, 11.283], [-11.507, -2.161, 11.278], [-3.973, 4.508, 11.47], [-1.814, 1.178, 11.468], [-9.625, 1.166, 11.562], [-5.723, 1.14, 11.538], [-0.065, 4.471, 11.524], [-11.594, -0.396, 13.419], [-7.664, -0.397, 13.427], [-11.954, 2.941, 13.427], [-7.305, 2.941, 13.443], [-2.876, 2.906, 13.556], [-2.928, -0.424, 13.557], [-0.708, 1.262, 13.834], [-5.098, 4.597, 13.852], [-9.624, 1.595, 13.95], [-5.201, 1.188, 13.925], [-0.601, 4.517, 13.904], [-9.634, -2.25, 14.0], [-11.812, -2.095, 15.663], [-7.466, 4.576, 15.67], [-2.816, 4.567, 15.914], [-2.975, 1.239, 15.924], [-7.403, 1.287, 15.998], [-11.849, 1.287, 15.963], [-9.625, -0.382, 16.092], [-5.168, 2.957, 16.117], [-0.639, 6.276, 16.102], [-5.215, -0.467, 16.115], [-0.592, 2.872, 16.084], [-9.636, 2.975, 16.3], [-2.898, 2.919, 18.398], [-7.368, 2.924, 18.464], [-11.892, 2.909, 18.453], [-2.93, -0.442, 18.395], [-7.366, -0.421, 18.434], [-11.89, -0.429, 18.377], [-0.718, 1.231, 18.519], [-5.173, 1.268, 18.451], [-9.632, 1.185, 18.56], [-0.65, 4.589, 18.485], [-5.099, 4.551, 18.636], [-9.614, -2.007, 18.63], [-5.131, 2.894, 20.913], [-9.629, 2.909, 20.846], [-0.683, 6.251, 20.83], [-5.16, -0.413, 20.905], [-9.618, -0.432, 20.907], [-0.703, 2.904, 20.857], [-2.96, 1.208, 20.656], [-7.408, 1.269, 20.812], [-11.889, 1.171, 20.726], [-2.886, 4.611, 20.854], [-7.344, 4.546, 20.754], [-11.907, -2.005, 20.644]]}}, {"contact_face": "(100)", "contact_strains_percent": [4.9, -3.5], "area_angstrom2": 76.9, "formula": "Pd35Sc31Si84", "electron_barrier_eV": 0.39, "hole_barrier_eV": 0.73, "interface_energy_J_per_m2": -0.0, "k_mesh": [4, 4, 1], "largest_force_eV_per_angstrom": 0.076, "relaxation_settled": true, "thickest_mixed_layer_angstrom": 2.2, "contact_atoms": 66, "contact_atoms_over_3.6_angstrom_from_the_semiconductors": 34, "structure_from_the_learned_potential": {"lattice_angstrom": [[-7.693, 0.0, 0.0], [1.923, -9.993, 0.0], [2.243, 3.772, 36.842]], "species": ["Pd", "Pd", "Pd", "Pd", "Pd", "Pd", "Pd", "Sc", "Pd", "Sc", "Sc", "Sc", "Sc", "Sc", "Si", "Pd", "Si", "Pd", "Pd", "Pd", "Pd", "Si", "Si", "Si", "Pd", "Sc", "Si", "Sc", "Sc", "Si", "Si", "Si", "Si", "Si", "Si", "Si", "Si", "Si", "Si", "Si", "Si", "Si", "Si", "Si", "Si", "Si", "Si", "Si", "Si", "Si", "Si", "Si", "Si", "Si", "Si", "Si", "Si", "Si", "Si", "Si", "Si", "Si", "Si", "Si", "Si", "Si", "Si", "Si", "Si", "Si", "Si", "Si", "Si", "Si", "Si", "Si", "Si", "Si", "Si", "Si", "Si", "Si", "Si", "Si", "Si", "Si", "Si", "Si", "Si", "Si", "Si", "Si", "Si", "Si", "Si", "Si", "Si", "Si", "Si", "Si", "Si", "Sc", "Si", "Si", "Si", "Si", "Si", "Pd", "Sc", "Pd", "Pd", "Si", "Pd", "Pd", "Pd", "Sc", "Sc", "Sc", "Sc", "Sc", "Sc", "Pd", "Pd", "Pd", "Pd", "Pd", "Pd", "Pd", "Pd", "Sc", "Sc", "Sc", "Sc", "Sc", "Sc", "Sc", "Pd", "Pd", "Pd", "Pd", "Pd", "Pd", "Pd", "Sc", "Sc", "Sc", "Sc", "Sc", "Sc", "Sc"], "cartesian_positions_angstrom": [[-2.46, -7.113, -15.467], [-4.403, -3.892, -15.446], [0.81, -5.533, -15.387], [-1.186, -2.501, -15.152], [-5.504, -8.278, -15.175], [-6.058, -1.239, -15.1], [-0.644, -9.637, -14.989], [-3.642, -1.85, -13.815], [-1.635, -5.108, -13.718], [-3.198, -9.026, -13.726], [-4.306, -5.949, -13.694], [0.02, -7.309, -13.472], [-6.702, -3.571, -13.393], [-0.465, -0.433, -13.355], [-1.601, -3.0, -12.61], [-5.153, -7.935, -12.175], [-1.108, -9.611, -12.057], [-5.444, -1.366, -12.02], [-3.828, -3.962, -11.805], [-2.114, -7.384, -11.721], [-6.145, -5.528, -11.448], [-0.099, -1.987, -11.061], [-3.893, -6.218, -10.712], [0.17, -7.384, -10.651], [0.974, -9.731, -10.629], [-1.112, -4.804, -10.601], [-5.872, -3.332, -10.535], [-2.983, -1.795, -10.333], [-3.739, -9.271, -10.311], [-0.099, 0.004, -8.357], [-3.877, -6.642, -8.343], [-0.004, -6.714, -8.314], [-3.875, -0.028, -8.297], [-1.88, -3.337, -8.282], [-5.764, -3.324, -8.196], [-1.937, -5.572, -7.501], [-0.058, -8.901, -7.442], [-3.907, -8.897, -7.479], [-5.791, -5.57, -7.467], [-0.002, -2.19, -7.444], [-3.825, -2.239, -7.436], [0.0, -2.221, -5.104], [0.0, -8.883, -5.104], [-3.846, -2.221, -5.104], [-3.846, -8.883, -5.104], [-5.77, -5.552, -5.104], [-1.923, -5.552, -5.104], [-5.77, -1.11, -4.318], [-5.77, -7.773, -4.318], [-1.923, -1.11, -4.318], [-1.923, -7.773, -4.318], [-3.846, -4.442, -4.318], [0.0, -4.442, -4.318], [-5.77, -1.11, -1.963], [-5.77, -7.773, -1.963], [-1.923, -1.11, -1.963], [-1.923, -7.773, -1.963], [-3.846, -4.442, -1.963], [0.0, -4.442, -1.963], [-3.846, 0.0, -1.178], [-3.846, -6.662, -1.178], [0.0, 0.0, -1.178], [0.0, -6.662, -1.178], [-1.923, -3.331, -1.178], [-5.77, -3.331, -1.178], [-3.846, 0.0, 1.178], [-3.846, -6.662, 1.178], [0.0, 0.0, 1.178], [0.0, -6.662, 1.178], [-1.923, -3.331, 1.178], [-5.77, -3.331, 1.178], [0.0, -8.883, 1.963], [-1.923, -5.552, 1.963], [-3.846, -8.883, 1.963], [-5.77, -5.552, 1.963], [0.0, -2.221, 1.963], [-3.846, -2.221, 1.963], [0.0, -8.883, 4.318], [-1.923, -5.552, 4.318], [-3.846, -8.883, 4.318], [-5.77, -5.552, 4.318], [0.0, -2.221, 4.318], [-3.846, -2.221, 4.318], [-5.77, -7.773, 5.104], [0.0, -4.442, 5.104], [-1.923, -7.773, 5.104], [-3.846, -4.442, 5.104], [-5.77, -1.11, 5.104], [-1.923, -1.11, 5.104], [-5.74, -7.744, 7.423], [-1.933, -7.818, 7.426], [-1.834, -1.112, 7.427], [-3.891, -4.421, 7.462], [-5.67, -1.096, 7.491], [-0.068, -4.419, 7.55], [-3.818, -6.655, 8.21], [-0.021, -6.726, 8.202], [-5.716, -9.94, 8.261], [-2.033, -3.266, 8.343], [-5.815, -3.334, 8.338], [-1.735, -9.977, 8.362], [-5.567, -0.65, 10.245], [0.121, -7.63, 10.386], [-3.794, -6.632, 10.546], [-2.654, -2.562, 10.598], [1.54, -9.683, 10.626], [-6.164, -3.602, 10.692], [-2.812, -0.04, 10.766], [-1.1, -5.122, 11.014], [-0.375, -2.148, 11.132], [-3.874, -4.442, 11.438], [-2.003, -7.935, 11.494], [-6.06, -6.062, 11.507], [-4.518, -8.507, 11.986], [-4.726, -2.044, 12.21], [0.558, -7.982, 13.164], [-7.264, -0.904, 13.295], [-2.319, -2.905, 13.368], [-3.427, -6.42, 13.424], [-6.093, -4.048, 13.455], [-2.28, -9.711, 13.502], [-0.78, -5.426, 13.662], [-4.613, -8.79, 14.913], [-1.836, -0.304, 15.02], [-4.984, -1.803, 15.076], [-6.015, -6.172, 15.097], [-0.244, -2.9, 15.232], [-1.572, -7.68, 15.196], [-3.562, -4.468, 15.271], [-0.982, -5.266, 16.422], [-5.695, -3.858, 16.736], [-2.594, -2.377, 16.675], [0.732, -8.176, 16.593], [-3.91, -6.813, 16.743], [-7.222, -0.894, 16.766], [-2.326, -9.657, 16.745], [-3.278, -4.575, 18.315], [-0.25, -3.146, 18.326], [-4.982, -1.734, 18.372], [-1.524, -7.454, 18.219], [-6.38, -6.012, 18.225], [-1.866, -0.244, 18.36], [-4.713, -8.852, 18.507], [-0.996, -5.378, 19.841], [-5.619, -3.9, 19.994], [-2.532, -2.458, 19.905], [0.729, -8.047, 19.918], [-3.991, -6.655, 20.059], [-7.272, -0.984, 20.249], [-2.39, -9.486, 19.977]]}, "structure_relaxed_in_r2scan": {"lattice_angstrom": [[-7.693, 0.0, 0.0], [1.923, -9.993, 0.0], [2.244, 3.767, 36.809]], "species": ["Pd", "Pd", "Pd", "Pd", "Pd", "Pd", "Pd", "Sc", "Pd", "Sc", "Sc", "Sc", "Sc", "Sc", "Si", "Pd", "Si", "Pd", "Pd", "Pd", "Pd", "Si", "Si", "Si", "Pd", "Sc", "Si", "Sc", "Sc", "Si", "Si", "Si", "Si", "Si", "Si", "Si", "Si", "Si", "Si", "Si", "Si", "Si", "Si", "Si", "Si", "Si", "Si", "Si", "Si", "Si", "Si", "Si", "Si", "Si", "Si", "Si", "Si", "Si", "Si", "Si", "Si", "Si", "Si", "Si", "Si", "Si", "Si", "Si", "Si", "Si", "Si", "Si", "Si", "Si", "Si", "Si", "Si", "Si", "Si", "Si", "Si", "Si", "Si", "Si", "Si", "Si", "Si", "Si", "Si", "Si", "Si", "Si", "Si", "Si", "Si", "Si", "Si", "Si", "Si", "Si", "Si", "Sc", "Si", "Si", "Si", "Si", "Si", "Pd", "Sc", "Pd", "Pd", "Si", "Pd", "Pd", "Pd", "Sc", "Sc", "Sc", "Sc", "Sc", "Sc", "Pd", "Pd", "Pd", "Pd", "Pd", "Pd", "Pd", "Pd", "Sc", "Sc", "Sc", "Sc", "Sc", "Sc", "Sc", "Pd", "Pd", "Pd", "Pd", "Pd", "Pd", "Pd", "Sc", "Sc", "Sc", "Sc", "Sc", "Sc", "Sc"], "cartesian_positions_angstrom": [[-2.447, -7.108, -15.454], [-4.437, -3.901, -15.451], [0.788, -5.531, -15.385], [-1.166, -2.528, -15.157], [-5.53, -8.251, -15.176], [-6.032, -1.261, -15.134], [-0.651, -9.656, -14.958], [-3.633, -1.918, -13.838], [-1.657, -5.066, -13.767], [-3.216, -9.065, -13.758], [-4.306, -5.971, -13.708], [-0.008, -7.296, -13.499], [-6.708, -3.589, -13.434], [-0.465, -0.44, -13.347], [-1.586, -3.02, -12.578], [-5.147, -7.914, -12.167], [-1.103, -9.67, -12.14], [-5.403, -1.386, -11.977], [-3.826, -3.977, -11.824], [-2.117, -7.442, -11.711], [-6.162, -5.503, -11.418], [-0.11, -1.987, -11.06], [-3.877, -6.213, -10.714], [0.184, -7.383, -10.669], [0.944, -9.714, -10.628], [-1.137, -4.783, -10.566], [-5.9, -3.313, -10.544], [-2.957, -1.809, -10.354], [-3.72, -9.275, -10.334], [-0.09, 0.018, -8.37], [-3.878, -6.63, -8.361], [0.004, -6.697, -8.335], [-3.858, -0.014, -8.304], [-1.897, -3.336, -8.264], [-5.774, -3.335, -8.21], [-1.937, -5.568, -7.494], [-0.043, -8.885, -7.445], [-3.894, -8.895, -7.481], [-5.787, -5.572, -7.464], [-0.005, -2.18, -7.453], [-3.84, -2.232, -7.436], [0.0, -2.221, -5.104], [0.0, -8.883, -5.104], [-3.846, -2.221, -5.104], [-3.846, -8.883, -5.104], [-5.77, -5.552, -5.104], [-1.923, -5.552, -5.104], [-5.77, -1.11, -4.318], [-5.77, -7.773, -4.318], [-1.923, -1.11, -4.318], [-1.923, -7.773, -4.318], [-3.846, -4.442, -4.318], [0.0, -4.442, -4.318], [-5.77, -1.11, -1.963], [-5.77, -7.773, -1.963], [-1.923, -1.11, -1.963], [-1.923, -7.773, -1.963], [-3.846, -4.442, -1.963], [0.0, -4.442, -1.963], [-3.846, 0.0, -1.178], [-3.846, -6.662, -1.178], [0.0, 0.0, -1.178], [0.0, -6.662, -1.178], [-1.923, -3.331, -1.178], [-5.77, -3.331, -1.178], [-3.846, 0.0, 1.178], [-3.846, -6.662, 1.178], [0.0, 0.0, 1.178], [0.0, -6.662, 1.178], [-1.923, -3.331, 1.178], [-5.77, -3.331, 1.178], [0.0, -8.883, 1.963], [-1.923, -5.552, 1.963], [-3.846, -8.883, 1.963], [-5.77, -5.552, 1.963], [0.0, -2.221, 1.963], [-3.846, -2.221, 1.963], [0.0, -8.883, 4.318], [-1.923, -5.552, 4.318], [-3.846, -8.883, 4.318], [-5.77, -5.552, 4.318], [0.0, -2.221, 4.318], [-3.846, -2.221, 4.318], [-5.77, -7.773, 5.104], [0.0, -4.442, 5.104], [-1.923, -7.773, 5.104], [-3.846, -4.442, 5.104], [-5.77, -1.11, 5.104], [-1.923, -1.11, 5.104], [-5.729, -7.75, 7.425], [-1.919, -7.812, 7.429], [-1.837, -1.103, 7.425], [-3.879, -4.415, 7.475], [-5.665, -1.094, 7.49], [-0.067, -4.415, 7.555], [-3.808, -6.655, 8.23], [-0.006, -6.724, 8.22], [-5.715, -9.944, 8.26], [-2.024, -3.248, 8.36], [-5.812, -3.334, 8.351], [-1.732, -9.972, 8.356], [-5.578, -0.598, 10.283], [0.137, -7.666, 10.411], [-3.76, -6.671, 10.569], [-2.618, -2.574, 10.625], [1.509, -9.701, 10.623], [-6.133, -3.622, 10.699], [-2.848, -0.026, 10.736], [-1.047, -5.166, 11.175], [-0.32, -2.158, 11.096], [-3.848, -4.479, 11.408], [-1.99, -7.94, 11.512], [-6.037, -6.06, 11.48], [-4.567, -8.504, 12.006], [-4.747, -2.066, 12.197], [0.572, -7.958, 13.21], [-7.261, -0.906, 13.306], [-2.377, -2.886, 13.371], [-3.418, -6.425, 13.443], [-6.11, -4.063, 13.449], [-2.278, -9.734, 13.511], [-0.799, -5.381, 13.804], [-4.607, -8.783, 14.926], [-1.828, -0.298, 15.011], [-4.976, -1.828, 15.065], [-5.969, -6.184, 15.058], [-0.293, -2.9, 15.203], [-1.585, -7.683, 15.196], [-3.537, -4.462, 15.255], [-0.982, -5.262, 16.488], [-5.709, -3.862, 16.704], [-2.599, -2.372, 16.67], [0.731, -8.164, 16.589], [-3.904, -6.795, 16.744], [-7.224, -0.912, 16.725], [-2.339, -9.656, 16.725], [-3.361, -4.558, 18.318], [-0.251, -3.136, 18.303], [-4.944, -1.763, 18.327], [-1.514, -7.455, 18.224], [-6.345, -6.008, 18.232], [-1.878, -0.25, 18.333], [-4.755, -8.832, 18.434], [-1.024, -5.354, 19.818], [-5.628, -3.908, 19.966], [-2.537, -2.46, 19.884], [0.706, -8.039, 19.894], [-3.999, -6.666, 20.047], [-7.286, -0.983, 20.196], [-2.41, -9.507, 19.922]]}}, {"contact_face": "(100)", "contact_strains_percent": [2.2, 1.2], "area_angstrom2": 89.7, "formula": "Pd40Sc36Si98", "electron_barrier_eV": 0.06, "hole_barrier_eV": 1.06, "interface_energy_J_per_m2": 0.23, "k_mesh": [4, 2, 1], "largest_force_eV_per_angstrom": 0.114, "relaxation_settled": true, "thickest_mixed_layer_angstrom": 1.2, "contact_atoms": 76, "contact_atoms_over_3.6_angstrom_from_the_semiconductors": 42, "structure_from_the_learned_potential": {"lattice_angstrom": [[0.0, 6.662, 0.0], [-13.463, -3.331, 0.0], [4.334, -0.084, 36.431]], "species": ["Pd", "Pd", "Pd", "Pd", "Pd", "Pd", "Pd", "Pd", "Sc", "Sc", "Sc", "Sc", "Sc", "Sc", "Sc", "Sc", "Pd", "Pd", "Pd", "Pd", "Pd", "Pd", "Pd", "Pd", "Si", "Si", "Si", "Si", "Si", "Si", "Si", "Sc", "Sc", "Si", "Si", "Si", "Si", "Si", "Si", "Si", "Si", "Si", "Si", "Si", "Si", "Si", "Si", "Si", "Si", "Si", "Si", "Si", "Si", "Si", "Si", "Si", "Si", "Si", "Si", "Si", "Si", "Si", "Si", "Si", "Si", "Si", "Si", "Si", "Si", "Si", "Si", "Si", "Si", "Si", "Si", "Si", "Si", "Si", "Si", "Si", "Si", "Si", "Si", "Si", "Si", "Si", "Si", "Si", "Si", "Si", "Si", "Si", "Si", "Si", "Si", "Si", "Si", "Si", "Si", "Si", "Si", "Si", "Si", "Si", "Si", "Si", "Si", "Si", "Si", "Si", "Si", "Si", "Si", "Si", "Si", "Si", "Si", "Sc", "Sc", "Si", "Si", "Si", "Si", "Si", "Si", "Si", "Pd", "Pd", "Pd", "Pd", "Pd", "Pd", "Pd", "Pd", "Sc", "Sc", "Sc", "Sc", "Sc", "Sc", "Sc", "Sc", "Pd", "Pd", "Pd", "Pd", "Pd", "Pd", "Pd", "Pd", "Sc", "Sc", "Sc", "Sc", "Sc", "Sc", "Sc", "Sc", "Pd", "Pd", "Pd", "Pd", "Pd", "Pd", "Pd", "Pd", "Sc", "Sc", "Sc", "Sc", "Sc", "Sc", "Sc", "Sc"], "cartesian_positions_angstrom": [[-0.656, 1.73, -15.007], [-10.853, 1.732, -15.172], [-10.77, -1.686, -15.088], [-0.714, 5.03, -15.011], [-7.556, -1.614, -14.939], [-7.369, 1.61, -14.924], [-4.127, 1.628, -14.835], [-3.946, 5.158, -14.79], [-5.795, 3.461, -13.504], [-2.328, 3.32, -13.514], [-12.548, 3.378, -13.554], [-12.312, 0.078, -13.524], [-9.213, 3.179, -13.452], [-9.114, -0.046, -13.314], [-5.763, 0.031, -13.095], [-2.364, 0.134, -12.925], [-4.279, 2.062, -11.756], [-0.618, 4.69, -11.758], [-7.823, -1.84, -11.748], [-0.326, 1.946, -11.818], [-11.246, 2.049, -11.613], [-10.879, -1.821, -11.772], [-3.686, 4.743, -11.667], [-7.318, 2.05, -11.617], [-5.785, 3.87, -10.724], [-2.22, 2.936, -10.723], [-13.082, 3.333, -10.732], [-9.338, 3.242, -10.664], [-12.128, 0.012, -10.69], [-4.436, 0.037, -10.536], [-6.853, -0.041, -10.478], [-9.474, 0.406, -10.202], [-1.996, 5.643, -9.595], [-5.771, 3.447, -8.354], [-9.552, 3.316, -8.315], [-11.612, -0.035, -8.324], [-1.973, 3.251, -8.311], [-13.342, 3.353, -8.305], [-3.953, 0.071, -8.178], [-7.601, -0.021, -8.19], [-0.032, 4.438, -7.489], [-1.895, 1.079, -7.467], [-9.626, 1.102, -7.482], [-11.463, -2.227, -7.467], [-3.858, 4.456, -7.456], [-7.67, 4.428, -7.431], [-5.802, 1.26, -7.426], [-7.693, 4.442, -5.104], [-3.846, 4.442, -5.104], [-5.77, 1.11, -5.104], [0.0, 4.442, -5.104], [-1.923, 1.11, -5.104], [-9.616, 1.11, -5.104], [-11.539, -2.221, -5.104], [-5.77, -1.11, -4.318], [-1.923, 5.552, -4.318], [-3.846, 2.221, -4.318], [-11.539, 2.221, -4.318], [0.0, 2.221, -4.318], [-7.693, 2.221, -4.318], [-9.616, -1.11, -4.318], [-5.77, -1.11, -1.963], [-1.923, 5.552, -1.963], [-3.846, 2.221, -1.963], [-11.539, 2.221, -1.963], [0.0, 2.221, -1.963], [-7.693, 2.221, -1.963], [-9.616, -1.11, -1.963], [-3.846, 0.0, -1.178], [0.0, 6.662, -1.178], [-1.923, 3.331, -1.178], [-9.616, 3.331, -1.178], [-11.539, 0.0, -1.178], [-5.77, 3.331, -1.178], [-7.693, 0.0, -1.178], [-3.846, 0.0, 1.178], [0.0, 6.662, 1.178], [-1.923, 3.331, 1.178], [-9.616, 3.331, 1.178], [-11.539, 0.0, 1.178], [-5.77, 3.331, 1.178], [-7.693, 0.0, 1.178], [-1.923, 1.11, 1.963], [-11.539, -2.221, 1.963], [0.0, 4.442, 1.963], [-7.693, 4.442, 1.963], [-9.616, 1.11, 1.963], [-3.846, 4.442, 1.963], [-5.77, 1.11, 1.963], [-1.923, 1.11, 4.318], [-11.539, -2.221, 4.318], [0.0, 4.442, 4.318], [-7.693, 4.442, 4.318], [-9.616, 1.11, 4.318], [-3.846, 4.442, 4.318], [-5.77, 1.11, 4.318], [0.0, 2.221, 5.104], [-9.616, -1.11, 5.104], [-11.539, 2.221, 5.104], [-5.77, -1.11, 5.104], [-7.693, 2.221, 5.104], [-1.923, 5.552, 5.104], [-3.846, 2.221, 5.104], [-11.58, 2.068, 7.422], [-13.45, -1.103, 7.432], [-9.637, -1.122, 7.457], [-3.781, 2.226, 7.468], [-7.673, 2.258, 7.468], [-1.945, 5.557, 7.481], [-5.809, -1.107, 7.491], [-13.381, 3.345, 8.186], [-9.735, 3.259, 8.173], [-5.66, 3.308, 8.307], [-3.928, 0.034, 8.323], [-7.75, 0.088, 8.31], [-1.869, 3.342, 8.314], [-11.554, -0.119, 8.351], [-7.782, 4.366, 9.588], [-1.788, -0.421, 10.207], [-12.63, 3.352, 10.476], [-10.213, 3.289, 10.533], [-4.442, -0.033, 10.692], [-1.66, 3.407, 10.665], [-5.424, 3.319, 10.739], [-8.004, 0.408, 10.731], [-11.572, -0.546, 10.722], [-13.112, 1.266, 11.622], [-9.467, -1.412, 11.659], [-3.57, 4.59, 11.614], [-3.191, 1.798, 11.772], [-0.147, 1.821, 11.73], [-6.095, 1.366, 11.829], [-6.41, -1.372, 11.764], [-10.069, 1.263, 11.757], [-8.147, 3.176, 12.876], [-11.548, 3.291, 13.101], [-1.424, 0.012, 13.322], [-1.529, 3.444, 13.461], [-4.615, -0.105, 13.528], [-4.87, 3.265, 13.551], [-8.114, 0.006, 13.523], [-11.586, -0.141, 13.501], [-9.756, -1.844, 14.776], [-9.952, 1.685, 14.844], [-13.169, 1.709, 14.915], [-13.332, -1.748, 14.929], [-6.464, 4.988, 15.029], [-6.382, 1.534, 15.038], [-3.052, 1.637, 15.085], [-3.093, 4.944, 15.164], [-11.523, -0.028, 16.591], [-1.359, 3.29, 16.651], [-4.766, 3.264, 16.686], [-8.161, 3.228, 16.37], [-11.507, 3.342, 16.496], [-1.386, -0.066, 16.643], [-4.777, -0.06, 16.7], [-8.222, -0.09, 16.614], [-9.922, -1.725, 18.201], [-13.168, -1.744, 18.235], [-2.981, 1.59, 18.279], [-6.536, 1.605, 18.146], [-9.919, 1.654, 18.163], [-13.129, 1.658, 18.234], [-3.035, 4.942, 18.309], [-6.499, 4.932, 18.173], [-11.538, -0.026, 19.798], [-1.356, 3.253, 19.842], [-4.736, 3.264, 19.81], [-8.178, 3.289, 19.674], [-11.517, 3.324, 19.955], [-1.379, -0.116, 19.979], [-4.784, -0.035, 19.865], [-8.192, -0.047, 19.76]]}, "structure_relaxed_in_r2scan": {"lattice_angstrom": [[0.0, 6.662, 0.0], [-13.463, -3.331, 0.0], [4.334, -0.089, 36.526]], "species": ["Pd", "Pd", "Pd", "Pd", "Pd", "Pd", "Pd", "Pd", "Sc", "Sc", "Sc", "Sc", "Sc", "Sc", "Sc", "Sc", "Pd", "Pd", "Pd", "Pd", "Pd", "Pd", "Pd", "Pd", "Si", "Si", "Si", "Si", "Si", "Si", "Si", "Sc", "Sc", "Si", "Si", "Si", "Si", "Si", "Si", "Si", "Si", "Si", "Si", "Si", "Si", "Si", "Si", "Si", "Si", "Si", "Si", "Si", "Si", "Si", "Si", "Si", "Si", "Si", "Si", "Si", "Si", "Si", "Si", "Si", "Si", "Si", "Si", "Si", "Si", "Si", "Si", "Si", "Si", "Si", "Si", "Si", "Si", "Si", "Si", "Si", "Si", "Si", "Si", "Si", "Si", "Si", "Si", "Si", "Si", "Si", "Si", "Si", "Si", "Si", "Si", "Si", "Si", "Si", "Si", "Si", "Si", "Si", "Si", "Si", "Si", "Si", "Si", "Si", "Si", "Si", "Si", "Si", "Si", "Si", "Si", "Si", "Si", "Sc", "Sc", "Si", "Si", "Si", "Si", "Si", "Si", "Si", "Pd", "Pd", "Pd", "Pd", "Pd", "Pd", "Pd", "Pd", "Sc", "Sc", "Sc", "Sc", "Sc", "Sc", "Sc", "Sc", "Pd", "Pd", "Pd", "Pd", "Pd", "Pd", "Pd", "Pd", "Sc", "Sc", "Sc", "Sc", "Sc", "Sc", "Sc", "Sc", "Pd", "Pd", "Pd", "Pd", "Pd", "Pd", "Pd", "Pd", "Sc", "Sc", "Sc", "Sc", "Sc", "Sc", "Sc", "Sc"], "cartesian_positions_angstrom": [[-0.621, 1.767, -15.023], [-10.84, 1.754, -15.224], [-10.757, -1.701, -15.104], [-0.68, 5.013, -15.031], [-7.551, -1.637, -14.978], [-7.371, 1.628, -15.006], [-4.104, 1.64, -14.836], [-3.963, 5.183, -14.776], [-5.807, 3.44, -13.494], [-2.316, 3.347, -13.526], [-12.539, 3.397, -13.541], [-12.298, 0.113, -13.553], [-9.204, 3.172, -13.476], [-9.118, -0.029, -13.357], [-5.757, 0.052, -13.112], [-2.341, 0.178, -12.816], [-4.283, 2.064, -11.725], [-0.617, 4.669, -11.731], [-7.834, -1.818, -11.71], [-0.302, 1.96, -11.81], [-11.279, 2.103, -11.527], [-10.807, -1.746, -11.839], [-3.696, 4.727, -11.632], [-7.307, 2.08, -11.474], [-5.791, 3.885, -10.711], [-2.219, 2.93, -10.729], [-13.176, 3.321, -10.738], [-9.345, 3.248, -10.662], [-12.124, 0.012, -10.705], [-4.411, 0.028, -10.53], [-6.821, -0.056, -10.448], [-9.454, 0.36, -10.248], [-2.026, 5.625, -9.545], [-5.785, 3.452, -8.36], [-9.565, 3.334, -8.33], [-11.628, -0.019, -8.353], [-1.965, 3.232, -8.335], [-13.339, 3.354, -8.314], [-3.979, 0.075, -8.153], [-7.603, -0.005, -8.184], [-0.033, 4.429, -7.486], [-1.905, 1.066, -7.46], [-9.632, 1.117, -7.491], [-11.467, -2.209, -7.471], [-3.869, 4.444, -7.455], [-7.681, 4.437, -7.431], [-5.816, 1.268, -7.415], [-7.693, 4.442, -5.104], [-3.846, 4.442, -5.104], [-5.77, 1.11, -5.104], [0.0, 4.442, -5.104], [-1.923, 1.11, -5.104], [-9.616, 1.11, -5.104], [-11.539, -2.221, -5.104], [-5.77, -1.11, -4.318], [-1.923, 5.552, -4.318], [-3.846, 2.221, -4.318], [-11.539, 2.221, -4.318], [0.0, 2.221, -4.318], [-7.693, 2.221, -4.318], [-9.616, -1.11, -4.318], [-5.77, -1.11, -1.963], [-1.923, 5.552, -1.963], [-3.846, 2.221, -1.963], [-11.539, 2.221, -1.963], [0.0, 2.221, -1.963], [-7.693, 2.221, -1.963], [-9.616, -1.11, -1.963], [-3.846, 0.0, -1.178], [0.0, 6.662, -1.178], [-1.923, 3.331, -1.178], [-9.616, 3.331, -1.178], [-11.539, 0.0, -1.178], [-5.77, 3.331, -1.178], [-7.693, 0.0, -1.178], [-3.846, 0.0, 1.178], [0.0, 6.662, 1.178], [-1.923, 3.331, 1.178], [-9.616, 3.331, 1.178], [-11.539, 0.0, 1.178], [-5.77, 3.331, 1.178], [-7.693, 0.0, 1.178], [-1.923, 1.11, 1.963], [-11.539, -2.221, 1.963], [0.0, 4.442, 1.963], [-7.693, 4.442, 1.963], [-9.616, 1.11, 1.963], [-3.846, 4.442, 1.963], [-5.77, 1.11, 1.963], [-1.923, 1.11, 4.318], [-11.539, -2.221, 4.318], [0.0, 4.442, 4.318], [-7.693, 4.442, 4.318], [-9.616, 1.11, 4.318], [-3.846, 4.442, 4.318], [-5.77, 1.11, 4.318], [0.0, 2.221, 5.104], [-9.616, -1.11, 5.104], [-11.539, 2.221, 5.104], [-5.77, -1.11, 5.104], [-7.693, 2.221, 5.104], [-1.923, 5.552, 5.104], [-3.846, 2.221, 5.104], [-11.595, 2.068, 7.41], [-13.46, -1.1, 7.429], [-9.647, -1.099, 7.453], [-3.791, 2.215, 7.473], [-7.684, 2.282, 7.457], [-1.952, 5.551, 7.486], [-5.815, -1.092, 7.488], [-13.38, 3.34, 8.177], [-9.759, 3.265, 8.143], [-5.662, 3.316, 8.323], [-3.948, 0.021, 8.353], [-7.746, 0.121, 8.336], [-1.886, 3.333, 8.323], [-11.565, -0.113, 8.357], [-7.821, 4.404, 9.53], [-1.768, -0.403, 10.232], [-12.605, 3.366, 10.436], [-10.194, 3.309, 10.514], [-4.43, -0.03, 10.71], [-1.679, 3.385, 10.651], [-5.565, 3.312, 10.743], [-8.0, 0.425, 10.742], [-11.569, -0.553, 10.703], [-13.107, 1.244, 11.483], [-9.472, -1.394, 11.623], [-3.635, 4.509, 11.484], [-3.103, 1.7, 11.86], [-0.141, 1.81, 11.675], [-6.065, 1.34, 11.846], [-6.413, -1.351, 11.738], [-10.074, 1.268, 11.71], [-8.119, 3.133, 12.768], [-11.542, 3.273, 13.093], [-1.408, -0.007, 13.318], [-1.514, 3.456, 13.455], [-4.577, -0.154, 13.545], [-4.846, 3.235, 13.534], [-8.098, -0.024, 13.532], [-11.592, -0.126, 13.485], [-9.751, -1.873, 14.736], [-9.929, 1.678, 14.824], [-13.16, 1.7, 14.969], [-13.325, -1.732, 14.914], [-6.417, 4.998, 15.068], [-6.348, 1.492, 15.061], [-3.029, 1.665, 15.062], [-3.079, 4.904, 15.21], [-11.504, -0.02, 16.629], [-1.332, 3.281, 16.7], [-4.755, 3.241, 16.704], [-8.17, 3.223, 16.385], [-11.479, 3.349, 16.509], [-1.363, -0.059, 16.643], [-4.757, -0.07, 16.747], [-8.228, -0.096, 16.638], [-9.931, -1.724, 18.25], [-13.13, -1.751, 18.28], [-2.952, 1.581, 18.3], [-6.557, 1.612, 18.163], [-9.909, 1.674, 18.218], [-13.107, 1.667, 18.258], [-3.0, 4.944, 18.346], [-6.508, 4.919, 18.199], [-11.531, -0.018, 19.844], [-1.329, 3.258, 19.894], [-4.73, 3.264, 19.823], [-8.177, 3.297, 19.736], [-11.516, 3.325, 20.04], [-1.355, -0.105, 20.019], [-4.761, -0.043, 19.908], [-8.182, -0.041, 19.789]]}}], "notes_on_the_results": {"notes": ["at electron barriers under 0.11 eV the Fermi level is inside r²SCAN's own conduction band, whose electrons may hold the barrier up", "in 2 of its 4 cells the two crystals have mixed, so the interface isn't abrupt: the barrier there is that of the mixed layer found, and not of the contact's own crystal and face, and the interface energy includes the heat of that reaction, as far as this thin cell and short search let it go", "the search could add or remove atoms at the chemical potentials given, as if from a reservoir, and the interface energy includes what that gained; had the two crystals been their only source, with pure elements left over, the same cells would give 0.37 J/m², or less if those elements reacted in turn"]}, "run_times": ["structure search with the learned potential PET-MAD, 7 runs (93 to 184 atoms): 429 to 839 s each on 16 vCPUs (AMD EPYC, Intel Xeon).", "r²SCAN relaxation in our DFT code, 4 runs (93 to 184 atoms): 117 to 227 s each on 16 vCPUs (AMD EPYC, Intel Xeon).", "r²SCAN single point in our DFT code (93 atoms): 159 s on 16 vCPUs (AMD EPYC).", "r²SCAN single point in our DFT code, 3 runs (150 to 184 atoms): 141 to 229 s each on 16 vCPUs (AMD EPYC, Intel Xeon)."]}